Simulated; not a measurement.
{"formula": "BaMgTe2O7", "space_group": "Ama2", "property": "refractive index and optical absorption", "method": {"name": "r²SCAN by independent particles, moved to HSE06's gap, without excitons, local fields, phonons or spin–orbit coupling", "program": "dft", "known_error": "In our tests on 54 crystals with direct gaps over 1.2 eV, it missed the refractive index measured below the gap by 3% on average, while Abbe numbers were about a quarter too high, and absorption near the edge was often only half the measured."}, "notes": ["If p, d or f levels of Te form a band edge, spin–orbit coupling mixes them, which can brighten a weak or forbidden transition, though not one that parity forbids, and can shrink the spread between polarisations.", "The onsets share the error of HSE06's gap. In our tests on 150 semiconductors to which it gave 1 to 4 eV, HSE06 missed the measured gap by 0.3 eV on average, and was up to about 1 eV too narrow in ionic ones.", "Coordinates of k are in the reciprocal axes of the conventional cell.", "The remaining notes are on the crystal's structure and ground state.", "The gap in r²SCAN is typically 20 to 30% too narrow, by our tests."], "values": {"refractive_index_at_long_wavelengths": 1.92, "electronic_permittivity": 3.7, "refractive_index_at_589_nm": 1.97, "refractive_index_at_589_nm_by_polarisation": {"along a": 1.98, "along b": 1.91, "along c": 2.01}, "birefringence_at_long_wavelengths": 0.095, "birefringence_at_589_nm": 0.109, "abbe_number": 31, "onset_of_direct_absorption_at_1_per_μm_eV": 4.15, "onset_above_band_gap_eV": 0.34, "onset_of_direct_absorption_at_10_per_μm_eV": 4.87, "direct_absorption_at_589_nm_per_μm": 0, "efficiency_of_an_ideal_solar_cell_0.5_μm_thick_by_direct_absorption_percent": 0.0}, "structure": {"cell": {"a": 5.579, "b": 15.279, "c": 7.324}, "sites": [["Ba", "4b", 0.25, 0.2088, 0], ["Mg", "4b", 0.25, 0.1175, 0.4856], ["Te", "4b", 0.25, 0.4221, 0.7383], ["Te", "4b", 0.25, 0.4263, 0.2553], ["O", "4a", 0, 0, 0.125], ["O", "4b", 0.25, 0.364, 0.4975], ["O", "4b", 0.25, 0.4857, 0.9641], ["O", "8c", 0.0057, 0.1439, 0.6879], ["O", "8c", 0.0061, 0.3444, 0.8089]], "relaxed_in": "r²SCAN", "starting_structure": "a measured one from the Crystallography Open Database"}, "ground_state": {"method": "r²SCAN", "program": "dft", "energy_above_hull_meV_per_atom": 0, "magnetic_order": "none"}, "notes_on_the_results": {"notes": ["Every transition is moved up by 1.07 eV, which makes the least direct gap 3.83 eV, as in HSE06. That is also its band gap, to within 0.02 eV.", "The transition across r²SCAN's least direct gap, at a point near k = (0, 0, 0.4), is weak: its Kane energy 2|p|²/m is 0.04 eV, as a mean over polarisations (0.11 along a, 0.00 along b and 0.00 along c). The first transition at that point whose mean Kane energy is 1 eV or more lies 2.94 eV higher.", "Direct absorption that is under 1 per μm, but can still matter in a thick piece, begins at the least direct gap of 3.83 eV.", "Some polarisation reaches 1 per μm at 4.05 eV, and at 4.34 eV all of them do, a spread of 0.29 eV. By axis, it is first reached at 4.05 eV along a, 4.32 eV along b and 4.34 eV along c.", "Up to 11 eV, the mean ε₂, smoothed, has 5 peaks, of which the lowest in energy and the most prominent are 1.9 at 5.2 eV, 2.8 at 6.0 eV, 3.2 at 7.9 eV and 3.8 at 8.7 eV."]}, "run_times": {"this_property": ["HSE06 single point with band energies (22 atoms, 36 k-points, bands at 1 k-point): 47 s on 16 vCPUs (AMD EPYC).", "r²SCAN single point with independent-particle optics, 2 runs (22 atoms, 75 k-points): 43 s (1 k-point for the optics, 45 empty bands) and 9.4 min (77 empty bands) on 4 vCPUs (AMD EPYC).", "Together these used 53 vCPU-minutes."]}}